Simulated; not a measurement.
{"formula": "PrAlO3", "space_group": "R-3c", "property": "lattice thermal conductivity", "of": {"temperature_K": 600}, "method": {"name": "the phonons' Boltzmann equation with three-phonon, four-phonon and isotope scattering, and wave-like tunnelling between branches, on forces from r²SCAN", "program": "Our DFT code, phono3py 4.13 and FourPhonon 1.3, with our own scripts for the force constants", "known_error": "In our test of r²SCAN near 300 K on 7 crystals with such strongly damped phonons, it was typically a factor of 1.4 from the measured value, and mostly too low."}, "notes": ["The crystal is taken as perfectly ordered, and any mixing of its elements on one kind of site, as in a solid solution, would usually lower the conductivity, and greatly if their masses differ widely.", "The conductivity is a mean over directions, for the perfect lattice as it is at 0 K, whether or not that survives to this temperature.", "The force constants were fitted to the forces in 96 randomly displaced supercells, with Born charges found by perturbation theory in our DFT code with r²SCAN.", "The strongest bonds set the cubic forces' share, which says little of a loosely held atom.", "The carriers' medians are weighted by the heat that each mode carries, and that of the free path needn't be the product of the other two. These medians follow whichever modes still carry the heat, so more scattering can raise them.", "Branches are counted from the lowest at each wavevector.", "The phonons' mesh has 1,215 wavevectors, and a listed mode's share of the heat is that of all its equivalent wavevectors together. The modes nearest Γ also stand for the longer waves that the mesh misses, so their shares, and those of the lowest frequencies, depend on the mesh. The four-phonon rates are sampled at random, so the lifetime and share of a mode that is scattered mostly that way can be far off.", "Tunnelling between branches is in the conductivity, and is left out of the shares of the heat and of the medians.", "The grains' walls are taken to scatter every phonon. The values by axis within one grain have the bulk crystal's tunnelling.", "The 4f levels of Pr, which scatter phonons and hold heat in a real crystal, are left out.", "Wavevectors q are in the reciprocal axes of the conventional cell.", "Our tests of these vibrations against measurement had no crystal with a partly filled 4f shell in the core.", "The remaining notes are on the crystal's structure and ground state.", "Pr is calculated as trivalent, with its 4f electrons held in the core, so their moment and levels are left out. Its PAW file is pslibrary's, regenerated with an added f projector that was set by agreement with VASP.", "Pr's filled 4f level can really lie above the anions' bands, and narrow the gap greatly.", "The gap in r²SCAN is usually too narrow, unless a real 4f level lies inside it."], "caution": "Some of these results are doubtful; see the notes after them.", "structure": {"cell": {"a": 5.353, "c": 12.995}, "sites": [["Pr", "6a", 0, 0, 0.25], ["Al", "6b", 0, 0, 0], ["O", "18e", 0.4585, 0, 0.25]], "relaxed_in": "r²SCAN", "starting_structure": "a calculated one from the Materials Project"}, "values": {"conductivity_W_per_m_K": 4.7, "conductivity_by_axis_W_per_m_K": {"a": 4.2, "b": 4.2, "c": 5.6}, "isotopically_pure_conductivity_W_per_m_K": 4.7, "conductivity_in_100_nm_grains_W_per_m_K": 4.2, "conductivity_by_axis_within_one_100_nm_grain_W_per_m_K": {"a": 3.8, "b": 3.8, "c": 5.0}, "frequency_below_which_heat_is_carried_in_100_nm_grains_cm-1": {"50%": 267, "90%": 544}, "percent_of_heat_by_the_lowest_three_branches_in_100_nm_grains": 36, "lattice_thermal_diffusivity_mm2_per_s": 1.3, "isochoric_heat_capacity_MJ_per_m3_K": 3.54, "heat_carriers": {"median_free_path_nm": 1.6, "median_speed_km_per_s": 3.4, "median_lifetime_ps": 0.47, "percent_of_heat_capacity_that_carries_half_the_heat": 7.9}, "frequency_below_which_heat_is_carried_cm-1": {"50%": 228, "90%": 533}, "percent_of_heat_by_frequency_cm-1": {"0 to 100": 39, "100 to 200": 8, "200 to 300": 11, "300 to 400": 14, "400 to 500": 15, "500 to 600": 9, "over 600": 4}, "percent_of_heat_by_branch": {"1": 14, "2": 17, "3": 11, "4": 1, "5": 1, "6": 1, "7 to 30": 55}, "modes_that_carry_the_most_heat": [{"branch": 2, "at": "q = (1/9, 0, 0)", "equivalent_wavevectors": 6, "frequency_cm-1": 34, "speed_km_per_s": 4.2, "lifetime_ps": 14, "percent_of_heat": 2.6}, {"branch": 1, "at": "q = (1/9, 0, 0)", "equivalent_wavevectors": 6, "frequency_cm-1": 33, "speed_km_per_s": 4.3, "lifetime_ps": 13, "percent_of_heat": 2.5}, {"branch": 3, "at": "q = (0, 0, 1/5)", "equivalent_wavevectors": 2, "frequency_cm-1": 41, "speed_km_per_s": 7.8, "lifetime_ps": 16, "percent_of_heat": 2.0}, {"branch": 2, "at": "q = (1/9, 0, 1/5)", "equivalent_wavevectors": 6, "frequency_cm-1": 41, "speed_km_per_s": 4.1, "lifetime_ps": 12, "percent_of_heat": 1.8}, {"branch": 2, "at": "q = (0, 1/9, 1/5)", "equivalent_wavevectors": 6, "frequency_cm-1": 44, "speed_km_per_s": 4.4, "lifetime_ps": 8.6, "percent_of_heat": 1.4}, {"branch": 3, "at": "q = (1/9, 0, 1/5)", "equivalent_wavevectors": 6, "frequency_cm-1": 71, "speed_km_per_s": 6.8, "lifetime_ps": 3.6, "percent_of_heat": 1.4}, {"branch": 1, "at": "q = (1/9, 0, 1/5)", "equivalent_wavevectors": 6, "frequency_cm-1": 35, "speed_km_per_s": 3.8, "lifetime_ps": 9.9, "percent_of_heat": 1.2}, {"branch": 3, "at": "q = (1/9, 0, 0)", "equivalent_wavevectors": 6, "frequency_cm-1": 56, "speed_km_per_s": 6.3, "lifetime_ps": 2.6, "percent_of_heat": 1.1}], "heat_capacity_weighted_anharmonic_linewidth_percent_of_frequency": 4.9, "cubic_forces_at_classical_thermal_displacements_percent_of_harmonic": 16, "four_phonon_percent_of_heat_carrying_phonons_scattering": 15, "tunnelling_percent_of_conductivity": 19}, "ground_state": {"method": "r²SCAN", "program": "our DFT code", "energy_above_hull_meV_per_atom": 0, "magnetic_order_without_4f_moments": "none"}, "notes_on_the_results": {"notes": ["The conductivity would be 16% higher without four-phonon scattering, and 2% lower in the relaxation-time approximation.", "Our own correction for the longest sound waves, which phono3py's mesh samples poorly, gives 6% of the conductivity.", "Tunnelling isn't calculated again for the mean values without four-phonon scattering, with one isotope of each element and in grains, but is held at 0.88 W/(m K).", "By the fitted force constants, the lowest optical mode at Γ is 57 cm⁻¹, with 90% of its kinetic energy on O and 10% on Pr; and the lowest mode of the waves that double the cell, at q = (0, 1/2, 1), is 84 cm⁻¹, with 84% of its kinetic energy on Pr and 16% on O.", "At 600 K its phonons are strongly damped. Heat then also shifts their frequencies, which is left out, and can change the value by a third or more.", "A separate calculation of its harmonic spectrum, by frozen waves, found no imaginary mode at its own wavevectors."]}, "run_times": {"this_property": ["Drawing of randomly displaced supercells: 2 s on 4 vCPUs (Intel Xeon).", "Our DFT code, r²SCAN single point, 98 runs: from 11 s (30 atoms, 12 k-points) to 28 s (50 atoms, 9 k-points) on 4 vCPUs (AMD EPYC), summing to 30 min.", "Our DFT code, r²SCAN single point, 2 runs (50 atoms, 16 k-points): 15 to 20 s each on 16 vCPUs (AMD EPYC).", "Our DFT code, r²SCAN DFPT permittivity and Born charges with their ground state (10 atoms, 108 k-points, 144-point k-mesh for the field's response in a reduced basis, 768-point k-mesh for the sum of the electric susceptibility): 2.6 min on 4 vCPUs (AMD EPYC).", "phono3py and FourPhonon, phonon Boltzmann transport with three-phonon scattering and randomly sampled four-phonon processes, after a fit of force constants to given forces (10 atoms, 1,215 three-phonon q-points): 2.3 min on 16 vCPUs (Intel Xeon).", "Together these used 3.0 vCPU-hours."]}}